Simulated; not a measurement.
{"formula": "VIr", "space_group": "Cmmm", "property": "magnetocrystalline anisotropy and orbital moments", "method": {"name": "r²SCAN with spin–orbit coupling, in the projected form, by second variation, summed by tetrahedra", "program": "dft", "known_error": "On 20 ferromagnetic metals in our tests, given their measured structures and orders, it had the measured easy direction for 16 and the anisotropy constant within a factor of two for 10, but another order can reverse its sign. r²SCAN has no unique form for spins that can tilt. On 60 random magnets with small cells, in the DFT code but with smearing, older PAW data and coarser k-meshes, the spin–orbit part in its multicollinear form, which we trust less, differed from the projected form's by a median of 21%, and had the other sign for 6. In the projected form, second variation came within 10% of self-consistent runs for 56 of the 58 of those that had both."}, "notes": ["The anisotropy is for 0 K, and includes the dipolar energy. We haven't tested the orbital moments against measurements.", "The remaining notes are on the crystal's structure and ground state.", "A crystal with this formula and space group has been made, but this one began from another, predicted structure, and needn't have the same arrangement of atoms."], "caution": "Some of these results are doubtful; see the notes after them.", "structure": {"cell": {"a": 7.141, "b": 7.741, "c": 3.966}, "sites": [["V", "2a", 0, 0, 0], ["V", "2b", 0.5, 0, 0], ["V", "4j", 0, 0.2148, 0.5], ["Ir", "4e", 0.25, 0.25, 0], ["Ir", "4h", 0.2779, 0, 0.5]], "relaxed_in": "r²SCAN", "starting_structure": "a calculated one from the Alexandria database"}, "values": {"anisotropy_constant_MJ_per_m3": 0.0006, "anisotropy_energy_meV_per_magnetic_atom": 0.0002, "hard_axis": "b", "direction_is_clear_of_the_k_point_error": false, "orbital_moments_μB": {"spins along c": {"V3": 0.007}, "spins along a": {"V3": 0.017}}}, "ground_state": {"method": "r²SCAN", "program": "dft", "energy_above_hull_meV_per_atom": 27, "magnetic_order": "antiferromagnetic"}, "notes_on_the_results": {"notes": ["In the calculated order, spins are opposed in all of the V3–V3 pairs at 3.33 Å and in all at 3.61 Å. An element's sites are numbered as they come in the structure. The real crystal's pattern can be another.", "Spin–orbit coupling is added to the collinear state by second variation. In r²SCAN the spin moments within atomic spheres are V3 ±0.72 μB.", "The easiest direction comes out as c. Spins along a cost 0.0002 meV per magnetic atom more, and along b, the hardest, 0.0511. The barrier between the first two is K = 0.001 MJ/m³, to within about 0.040 from the k-points and how they are summed. K is too near its error, so which direction is easier isn't settled.", "In meV per magnetic atom, the energy along a less that along c is made of +0.0025 from spin–orbit coupling in second variation with smearing, −0.0052 from removing the smearing and +0.0030 from the dipolar fields between the atoms (without a sample's shape). Half the change in each element's spin–orbit energy is V +0.0106, Ir +0.0276. That splits what two elements cause together equally between them, and would add up to the first part if second order were exact. Here the shares add up to +0.0382, which is far from it, so they are at best a rough guide to which element causes the anisotropy.", "Orbital moments are means over a site's atoms, projected on orthogonalised (Löwdin) atomic orbitals, in second variation, and positive where parallel to the atom's spin.", "The elements' parts add up to far more than the first part, as second order isn't enough, so second variation may be far off a self-consistent result.", "The dipolar part is summed over the spin density of the run without spin–orbit coupling. It leaves out each atom's field on itself, taking an atom to be all the points that lie nearest to it.", "In its projected form, r²SCAN sees the spin density only along the direction that is being tested, so a tilt of the spins away from that direction has no exchange field.", "By the DFT code's own check, second variation's spin–orbit part may be off even in sign, through terms of higher order in the coupling or too coarse a k-mesh.", "The finest k-mesh has 11,664 points. The directions' energies are summed on it by tetrahedra, which have no smearing but converge more slowly with the k-mesh. The density, the spin and orbital moments and the elements' shares have a Gaussian smearing of 0.1 eV. The PAW data and the cutoff, of 627 eV, are the defaults of the DFT code.", "The remaining notes are on the crystal's structure and ground state.", "The crystal lies 27 meV per atom above another structure of this formula, a measured one (COD 2310206) in space group Cmmm too but with its atoms arranged differently.", "DFT often gives a metal weak moments that the real one lacks, so this one's may not be real."]}, "run_times": {"this_property": ["r²SCAN single point (8 atoms, 432 k-points, spin-polarised): 84 s on 4 vCPUs (Intel Xeon).", "NumPy and SciPy, dipolar sum over the spin density: 7 s on 4 vCPUs (Intel Xeon).", "r²SCAN single point with force-theorem magnetic anisotropy, continued from the converged state, 2 runs (8 atoms, 432 k-points, spin-polarised): 12 min (3,456-point k-mesh for the non-self-consistent bands) and 23 min (11,664-point k-mesh for the non-self-consistent bands) on 4 vCPUs (Intel Xeon).", "Together these used 2.4 vCPU-hours."]}}